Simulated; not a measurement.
{"formula": "AuSbCl6", "space_group": "P-1", "property": "effective masses", "method": {"name": "r²SCAN+rVV10 without spin–orbit coupling or phonons, as the bare bands' conductivity masses, averaged over each edge's carriers at 300 K", "program": "The DFT code and BoltzTraP2 26.3.1", "known_error": "In our tests against HSE06 with spin–orbit coupling, r²SCAN's mean masses were 8% off for the electrons of 12 semiconductors and 13% off for the holes of nine, which were mostly too light."}, "notes": ["A carrier's mass is the harmonic mean over directions.", "The distance to the next band is the least at one k-point, among the states within 0.1 eV of the edge.", "Spin–orbit coupling on its heavy atoms can change the masses markedly.", "Coordinates of k are in the reciprocal axes of the conventional cell.", "The remaining notes are on the crystal's structure and ground state.", "In our tests on compounds of Rh, Ir, Pd, Pt or Au with oxygen or a halogen, the gap in r²SCAN+rVV10 was typically 30 to 50% narrower than HSE06's, which may itself be too wide."], "values": {"electron_mass_mₑ": 0.92, "electron_masses_by_direction_mₑ": {"at 2° from [110]": 0.38, "at 6° from [1−10]": 2.0, "at 2° from the normal to the ab plane": 10}, "electron_density_of_states_mass_mₑ": 2.5, "effective_density_of_conduction_states_at_300_K_per_cm3": 1e+20, "conduction_bottom_at": "near k = (0.54, −0.01, 0.28)", "distance_to_the_next_conduction_band_eV": 2.79, "hole_mass_mₑ": 1.7, "hole_masses_by_direction_mₑ": {"at 7° from [1−10]": 0.73, "at 14° from [11−1]": 3.9, "at 7° from c": 7.2}, "hole_density_of_states_mass_mₑ": 2.5, "effective_density_of_valence_states_at_300_K_per_cm3": 9.9e+19, "valence_top_at": "zone-boundary point k = (0, 0, 0.5)", "distance_to_the_next_valence_band_eV": 0.56}, "structure": {"cell": {"a": 6.38, "b": 6.746, "c": 6.187, "alpha": 69.42, "beta": 60.84, "gamma": 71.93}, "sites": [["Au", "1a", 0, 0, 0], ["Sb", "1e", 0.5, 0.5, 0], ["Cl", "2i", 0.1328, 0.7215, 0.2754], ["Cl", "2i", 0.2499, 0.2752, 0.0481], ["Cl", "2i", 0.4615, 0.7235, 0.6233]], "relaxed_in": "r²SCAN+rVV10", "starting_structure": "a calculated one from the Alexandria database"}, "ground_state": {"method": "r²SCAN+rVV10", "program": "dft", "energy_above_hull_meV_per_atom": 40, "magnetic_order": "none"}, "run_times": {"this_property": ["r²SCAN+rVV10 single point with band energies, 5 runs (8 atoms, 48 k-points): from 6 s (bands at 271 k-points) to 11 s (bands at 320 k-points) on 16 vCPUs, summing to 46 s.", "r²SCAN+rVV10 single point with band energies (8 atoms, 48 k-points, bands at 1 k-point): 10 s on 4 vCPUs (Intel Xeon).", "BoltzTraP2, band interpolation and Boltzmann transport (8 atoms, 2 bands, 674 irreducible k-points): 10 s on 4 vCPUs (AMD EPYC).", "Together these used 14 vCPU-minutes."]}}